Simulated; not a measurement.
{"formula": "SrCu2Zn2", "space_group": "I4/mmm", "property": "relaxed structure and formation energy", "method": {"name": "r²SCAN", "program": "dft", "known_error": "On alloys and other crystals with few anions or none in our tests, it missed measured formation enthalpies by 0.05 eV per atom and volumes by 1.5% on average. Its competing phases and elements may have used any of our builds. Put on one zero, their energies agreed within 0.13 meV per atom in nine of ten, but about one magnetic run in fifty ended in another state."}, "notes": ["A learned potential took the relaxation's first steps, and DFT finished it. No distortion of lower symmetry was looked for, except any that an order of spins or orbitals brings, so the crystal may be unstable against one.", "The hull is built from a list of measured and predicted phases of these elements, in the same method. Most of those were relaxed by a learned potential and then loosely by DFT, which in a few left the potential's cell as it was.", "In our tests the cohesive energies of 22 transition metals missed by 0.4 eV per atom on average, and a compound carries its elements' errors in proportion.", "The states at the Fermi level are averaged over about 0.1 eV.", "The formation energy is relative to fcc Sr (ferromagnetic in r²SCAN, unlike the real metal; the moments lower that metal by about 8 meV per Sr atom), fcc Cu and hcp Zn.", "Our list of phases has no other structure of this formula, so none was compared."], "values": {"formation_energy_eV_per_atom": -0.125, "energy_above_hull_meV_per_atom": 65, "cohesive_energy_eV_per_atom": 2.63, "band_gap_eV": 0.0, "states_at_fermi_level_per_eV_per_atom": 0.49, "unenhanced_sommerfeld_coefficient_mJ_per_K2_per_mol_of_atoms": 1.15, "density_g_per_cm3": 6.15, "volume_Å3_per_atom": 18.64, "magnetic_order": "none", "dimensions_of_bonding": 3, "is_polar": false, "nearest_neighbours_Å": {"Cu–Cu": 2.48, "Cu–Zn": 2.51, "Sr–Cu": 3.24}, "neighbours": {"Sr": "8 Cu at 3.24 Å and 8 Zn at 3.35 Å", "Cu": "1 Cu at 2.48 Å, 4 Zn at 2.51 Å and 4 Sr at 3.24 Å", "Zn": "4 Cu at 2.51 Å, 4 Zn at 3.00 Å and 4 Sr at 3.35 Å [distorted cuboctahedron]"}, "lowest_mixture_of_other_formulas": [{"formula": "SrCu2Zn3", "space_group": "Cmcm", "share_of_atoms": 0.6, "formation_energy_eV_per_atom": -0.209, "structure_is_from": "Alexandria"}, {"formula": "SrCu2Zn", "space_group": "R-3m", "share_of_atoms": 0.4, "formation_energy_eV_per_atom": -0.161, "structure_is_from": "OQMD"}], "energy_above_that_mixture_meV_per_atom": 65}, "structure": {"cell": {"a": 4.239, "c": 10.375}, "sites": [["Sr", "2a", 0, 0, 0], ["Cu", "4e", 0, 0, 0.3803], ["Zn", "4d", 0, 0.5, 0.25]], "relaxed_in": "r²SCAN", "before_relaxation": {"source": "a calculated one from the Open Quantum Materials Database", "space_group": "I4/mmm", "cell": {"a": 4.221, "c": 10.71}, "sites": [["Sr", "2a", 0, 0, 0], ["Cu", "4e", 0, 0, 0.3835], ["Zn", "4d", 0, 0.5, 0.25]]}}, "notes_on_the_results": {"notes": ["No lower state came from starting with parallel spins."]}, "run_times": {"relaxation_and_ground_state": ["The learned potential PET-MAD, first guess at the structure, which DFT may not use (5 atoms): 15 s on 4 vCPUs (AMD EPYC).", "r²SCAN single point, 5 runs (5 atoms): from 6 s (400 k-points, light settings) to 9 s (128 k-points, spin-polarised) on 4 vCPUs, summing to 38 s.", "r²SCAN relaxation, 2 runs (5 atoms): 14 s (400 k-points, 5 steps) and 19 s (972 k-points, 6 steps) on 4 vCPUs (AMD EPYC).", "r²SCAN single point with band energies (5 atoms, 512 k-points, bands at 210 k-points): 13 s on 4 vCPUs (AMD EPYC).", "Together these used 6.6 vCPU-minutes."]}}